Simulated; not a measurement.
{"material": "amorphous SiO₂/largely crystalline HfO₂ with an oxide layer of 50% P and 50% Zr", "family": "dipole layers between amorphous silica and largely crystalline hafnia", "design": {"dopant": "Zr", "codopant": "P", "share": 50}, "added_cations_1e14_per_cm2": {"P": 3.63, "Zr": 3.63}, "method": "Learned potentials made this structure. NEP89 quenched the two films, and PET-MAD relaxed them, and then, with every mass set to 25 u, melted the middle of the stack at 5000 K, held it at 3200 K for 4.5 ps, cooled it to 1400 K in 9 ps and then to 100 K, and relaxed it. r²SCAN at 500 eV (PAW, Γ point, dipole correction) then relaxed it for up to 12 steps, towards 0.12 eV/Å. Atoms tagged 0 stayed where the potentials put them, and those tagged 2 moved as one body. The undoped stacks' and crystalline oxides' values were calculated beforehand in the DFT code, with the same PAW files. A threshold shift is the vacuum step of a blank, which is the same stack with a layer of HfO₂, less this stack's. In trials with P alone, no chain of bonds joined the silica to the hafnia in 3 of 16 cells. The shift of such a cell is that of two separate faces with the oxide between them, and not of a bonded gate stack.", "check_against_measurements": "This method missed its check: for six elements, differences between mean shifts were 0.32 V off, where 0.25 was allowed and predicting no change gives 0.44. That supports a large change's direction, and not its size. The other quantities are unchecked. No measured shift was compared for P. No measured shift was compared for Zr.", "limits": "There is no silicon channel, gate metal or fixed charge, and the layer was put at the interface by hand. The potentials have no explicit long-range electrostatics. PET-MAD's energies favour large dipoles more than r²SCAN's do, so it probably exaggerates differences between layers. The slab's free faces can set its gap. The melt's height is fixed by an assumed volume for each oxide, which the added thickness mostly repeats.", "note": "This is one small glass. Its step scatters from glass to glass by 0.6 to 1.2 V, depending on the layer, so only the mean of many is a prediction. A state's shares are as the DFT code divides it among the atoms, and another division would give other shares.", "zero_of_the_shifts": "The blank only adds HfO₂ to HfO₂, which should shift nothing, yet its vacuum step lies 0.26 ± 0.05 V from that of the stack with no layer, for an unknown cause. So the zero of these shifts is unsure by about that much, and those from the blank were mostly more negative than the measured ones.", "threshold_shift_of_all_cells_V": {"mean": -0.347, "standard_error": 0.082, "cells": 127, "mean_from_the_stack_with_no_layer": -0.082}, "r2SCAN": {"vacuum_step_hafnia_less_silica_eV": -1.135, "slab_gap_eV": 3.602, "highest_filled_state_shares": {"O": 0.96, "Si": 0.0, "Hf": 0.04, "Zr": 0.0, "P": 0.0}, "lowest_empty_state_shares": {"O": 0.31, "Si": 0.0, "Hf": 0.14, "Zr": 0.54, "P": 0.01}, "threshold_shift_V": -0.155, "largest_force_left_eV_per_angstrom": 0.072, "dopants": {"P": {"effective_coordination_number": 3.95, "oxygen_bond_angstrom": 1.54, "share_of_its_oxygens_on_Si": 0.0, "share_of_its_oxygens_on_Hf": 0.81}, "Zr": {"effective_coordination_number": 4.97, "oxygen_bond_angstrom": 2.067, "share_of_its_oxygens_on_Si": 0.21, "share_of_its_oxygens_on_Hf": 0.58}}, "Si_O_Si_bridges": 45, "oxygens_on_one_Si": 6, "O_O_bonds": 0}, "structure_from_the_learned_potentials": {"cell_angstrom": [10.5, 10.5, 30.0], "elements": "O Si O Si O O O Si Si Si Si O O O O O O O Si O O O O O O O O Si Si O O O Si Si Si Si O O O O O Si O Si Si O O Si O O O Si Si Si O O Si O O O O O O O O O O Si Si O O Si O O O Hf Hf O O O O Hf Hf O O Hf O O O Hf Hf O Hf O O O O O O Hf Hf Hf O Hf Hf O O O O O O O O O Hf Hf Hf O O O O Hf Hf O O O Hf O O Hf O Hf Hf O Hf O O O O Hf O O O O O O O O Zr O P O Zr O O O Zr O O O P O O Zr O O O P P O", "tags": "00011100100010000111001100100010110000110000111000011111110011111011111012211122112222122111112111222211121111111112222122222211112121212212222211111111111111111111111111", "positions_angstrom": [[5.39, 8.342, 5.884], [2.246, 3.444, 5.968], [2.34, 6.485, 7.952], [2.503, 8.926, 11.454], [9.098, 5.183, 10.756], [6.126, 9.212, 12.768], [1.194, 2.421, 5.25], [0.856, 8.887, 6.466], [7.82, 4.394, 10.124], [4.861, 2.137, 6.582], [2.404, 6.354, 6.323], [0.125, 1.775, 7.576], [9.496, 9.597, 10.611], [1.341, 10.381, 6.029], [5.27, 7.155, 8.2], [6.27, 3.005, 6.594], [5.158, 4.375, 8.443], [3.231, 3.7, 9.932], [1.747, 1.298, 11.28], [5.656, 6.702, 12.546], [3.773, 2.955, 5.676], [7.704, 4.504, 8.478], [9.452, 9.484, 13.349], [3.988, 4.733, 12.156], [3.962, 6.274, 5.954], [1.108, 8.76, 8.064], [2.539, 8.07, 10.087], [6.443, 4.4, 7.447], [5.823, 9.786, 6.498], [7.312, 9.922, 5.909], [7.247, 0.353, 10.265], [1.628, 7.661, 5.728], [5.583, 5.129, 12.238], [6.876, 1.767, 10.955], [0.986, 2.712, 8.556], [5.941, 8.342, 9.055], [6.418, 5.698, 6.455], [5.719, 9.681, 8.126], [2.751, 0.023, 11.228], [1.023, 8.738, 12.072], [4.353, 1.982, 8.134], [0.433, 1.247, 6.072], [5.031, 0.62, 6.024], [8.786, 10.09, 6.462], [10.286, 9.78, 12.011], [5.2, 8.378, 10.46], [3.615, 8.339, 12.455], [1.553, 7.498, 8.966], [9.752, 8.802, 6.199], [9.444, 0.815, 5.61], [1.853, 4.984, 5.633], [2.732, 4.02, 11.432], [0.14, 5.155, 10.239], [5.177, 8.144, 12.045], [0.393, 0.803, 12.057], [2.343, 2.577, 12.098], [9.407, 9.312, 14.967], [5.453, 2.363, 10.41], [0.121, 3.906, 9.203], [8.699, 10.322, 8.077], [7.542, 8.355, 9.357], [6.461, 4.924, 10.871], [6.25, 4.352, 13.475], [0.354, 6.625, 9.598], [1.444, 1.724, 9.755], [2.088, 3.343, 7.567], [1.358, 4.905, 11.321], [8.276, 9.811, 9.561], [4.568, 3.105, 9.265], [8.016, 2.826, 10.484], [6.849, 1.709, 12.57], [5.295, 6.881, 6.598], [9.686, 0.304, 15.572], [7.749, 0.521, 24.746], [7.42, 9.271, 22.932], [3.943, 5.239, 20.88], [6.182, 1.057, 17.229], [8.68, 9.488, 20.094], [10.189, 0.526, 24.695], [4.892, 9.277, 22.736], [1.009, 0.572, 21.136], [0.584, 5.809, 20.284], [1.058, 4.021, 23.221], [2.498, 4.02, 24.747], [4.939, 7.526, 24.694], [8.894, 5.771, 24.321], [6.3, 9.579, 16.746], [7.748, 4.021, 24.75], [2.171, 2.271, 22.933], [4.986, 1.998, 20.554], [1.251, 7.964, 17.163], [2.035, 2.144, 18.089], [5.343, 4.28, 17.636], [0.624, 7.648, 21.078], [2.498, 0.52, 24.747], [6.688, 0.984, 15.19], [2.511, 6.176, 20.057], [7.941, 1.075, 18.222], [7.421, 2.272, 22.934], [3.643, 5.77, 24.322], [3.644, 9.27, 24.321], [6.308, 4.022, 23.222], [1.452, 9.272, 18.806], [7.0, 5.735, 20.131], [6.757, 9.252, 20.154], [2.17, 9.271, 22.933], [0.92, 3.98, 21.122], [7.165, 4.989, 18.205], [7.08, 7.748, 18.693], [6.09, 4.095, 21.084], [5.477, 2.524, 18.676], [0.917, 4.176, 18.629], [8.556, 6.255, 16.522], [3.289, 0.941, 20.012], [1.551, 2.272, 20.18], [1.057, 0.521, 23.222], [8.894, 2.272, 24.323], [10.189, 4.026, 24.691], [10.143, 2.278, 22.737], [7.912, 8.662, 15.164], [7.749, 7.521, 24.746], [1.058, 7.521, 23.219], [8.894, 9.271, 24.322], [2.498, 7.52, 24.745], [10.142, 9.28, 22.735], [10.142, 5.78, 22.736], [3.367, 10.203, 18.392], [9.024, 5.752, 19.823], [6.281, 0.555, 21.108], [0.073, 9.454, 20.476], [2.171, 5.77, 22.932], [10.469, 2.094, 15.448], [6.308, 7.521, 23.221], [0.301, 6.588, 18.201], [6.307, 0.52, 23.22], [5.072, 5.597, 19.334], [7.421, 5.77, 22.935], [10.189, 7.526, 24.692], [6.39, 7.47, 21.084], [3.643, 2.27, 24.323], [4.893, 2.277, 22.738], [4.938, 4.025, 24.694], [4.939, 0.523, 24.693], [4.892, 5.78, 22.737], [3.383, 3.38, 20.557], [1.164, 3.688, 16.201], [5.172, 6.251, 16.742], [4.003, 0.955, 16.776], [7.045, 7.526, 16.783], [1.97, 1.398, 15.114], [3.041, 0.443, 15.584], [3.861, 8.202, 17.759], [9.233, 5.013, 17.892], [5.327, 10.273, 18.902], [3.262, 4.243, 17.468], [10.276, 1.316, 19.133], [7.137, 2.776, 14.246], [2.363, 9.81, 16.405], [8.704, 3.263, 19.351], [9.119, 2.939, 14.361], [1.89, 3.593, 17.541], [2.691, 6.863, 16.119], [4.824, 8.068, 15.33], [5.977, 9.718, 14.643], [6.206, 3.128, 16.241], [10.474, 8.366, 15.755], [9.451, 2.744, 17.148], [9.082, 2.053, 18.547], [4.091, 7.359, 16.474], [3.993, 0.04, 14.487]]}, "structure_after_r2SCAN": {"cell_angstrom": [10.5, 10.5, 30.0], "elements": "O Si O Si O O O Si Si Si Si O O O O O O O Si O O O O O O O O Si Si O O O Si Si Si Si O O O O O Si O Si Si O O Si O O O Si Si Si O O Si O O O O O O O O O O Si Si O O Si O O O Hf Hf O O O O Hf Hf O O Hf O O O Hf Hf O Hf O O O O O O Hf Hf Hf O Hf Hf O O O O O O O O O Hf Hf Hf O O O O Hf Hf O O O Hf O O Hf O Hf Hf O Hf O O O O Hf O O O O O O O O Zr O P O Zr O O O Zr O O O P O O Zr O O O P P O", "tags": "00011100100010000111001100100010110000110000111000011111110011111011111012211122112222122111112111222211121111111112222122222211112121212212222211111111111111111111111111", "positions_angstrom": [[5.39, 8.342, 5.884], [2.246, 3.444, 5.968], [2.34, 6.485, 7.952], [2.435, 8.953, 11.482], [9.084, 5.203, 10.743], [6.007, 9.341, 12.765], [1.194, 2.421, 5.25], [0.856, 8.887, 6.466], [7.8, 4.421, 10.124], [4.861, 2.137, 6.582], [2.404, 6.354, 6.323], [0.125, 1.775, 7.576], [9.481, 9.651, 10.62], [1.341, 10.381, 6.029], [5.27, 7.155, 8.2], [6.27, 3.005, 6.594], [5.158, 4.375, 8.443], [3.206, 3.722, 9.901], [1.728, 1.333, 11.29], [5.648, 6.795, 12.509], [3.773, 2.955, 5.676], [7.704, 4.504, 8.478], [9.35, 9.595, 13.35], [3.953, 4.83, 12.084], [3.962, 6.274, 5.954], [1.108, 8.76, 8.064], [2.482, 8.074, 10.128], [6.443, 4.4, 7.447], [5.823, 9.786, 6.498], [7.312, 9.922, 5.909], [7.229, 0.393, 10.268], [1.628, 7.661, 5.728], [5.54, 5.229, 12.188], [6.838, 1.799, 10.971], [0.986, 2.712, 8.556], [5.941, 8.342, 9.055], [6.418, 5.698, 6.455], [5.719, 9.681, 8.126], [2.709, 0.041, 11.245], [0.963, 8.799, 12.128], [4.353, 1.982, 8.134], [0.433, 1.247, 6.072], [5.031, 0.62, 6.024], [8.786, 10.09, 6.462], [10.233, 9.852, 12.037], [5.162, 8.426, 10.439], [3.566, 8.368, 12.459], [1.553, 7.498, 8.966], [9.752, 8.802, 6.199], [9.444, 0.815, 5.61], [1.853, 4.984, 5.633], [2.712, 4.059, 11.397], [0.121, 5.165, 10.222], [5.128, 8.228, 12.027], [0.366, 0.866, 12.069], [2.36, 2.614, 12.078], [9.166, 9.504, 14.965], [5.418, 2.395, 10.421], [0.121, 3.906, 9.203], [8.699, 10.322, 8.077], [7.532, 8.378, 9.388], [6.445, 4.988, 10.849], [6.147, 4.46, 13.455], [0.337, 6.625, 9.564], [1.442, 1.734, 9.758], [2.088, 3.343, 7.567], [1.329, 4.924, 11.309], [8.26, 9.844, 9.569], [4.547, 3.113, 9.257], [7.979, 2.862, 10.514], [6.775, 1.762, 12.586], [5.295, 6.881, 6.598], [9.403, 0.522, 15.534], [7.442, 0.704, 24.723], [7.114, 9.454, 22.91], [3.649, 5.452, 20.847], [5.889, 1.257, 17.209], [8.384, 9.673, 20.086], [9.883, 0.709, 24.672], [4.585, 9.461, 22.714], [0.724, 0.748, 21.113], [0.286, 6.004, 20.27], [0.752, 4.204, 23.199], [2.191, 4.203, 24.725], [4.632, 7.709, 24.672], [8.588, 5.954, 24.299], [5.996, 9.756, 16.704], [7.442, 4.204, 24.727], [1.865, 2.454, 22.911], [4.7, 2.239, 20.541], [1.018, 8.157, 17.178], [1.727, 2.335, 18.058], [5.081, 4.475, 17.592], [0.343, 7.834, 21.066], [2.192, 0.703, 24.725], [6.374, 1.158, 15.184], [2.216, 6.372, 20.018], [7.656, 1.29, 18.189], [7.114, 2.456, 22.912], [3.336, 5.954, 24.3], [3.337, 9.453, 24.299], [6.002, 4.206, 23.2], [1.164, 9.49, 18.8], [6.712, 5.938, 20.083], [6.46, 9.45, 20.134], [1.864, 9.454, 22.91], [0.608, 4.17, 21.102], [6.879, 5.258, 18.122], [6.782, 7.96, 18.666], [5.784, 4.28, 21.053], [5.182, 2.729, 18.644], [0.639, 4.373, 18.622], [8.315, 6.508, 16.487], [3.002, 1.169, 19.988], [1.241, 2.467, 20.17], [0.751, 0.704, 23.199], [8.588, 2.455, 24.3], [9.883, 4.21, 24.669], [9.837, 2.461, 22.715], [7.66, 8.891, 15.146], [7.443, 7.704, 24.724], [0.752, 7.704, 23.197], [8.587, 9.454, 24.299], [2.192, 7.703, 24.723], [9.836, 9.464, 22.713], [9.835, 5.963, 22.714], [3.058, 10.443, 18.375], [8.735, 5.972, 19.78], [5.964, 0.752, 21.077], [-0.221, 9.635, 20.472], [1.864, 5.953, 22.91], [10.232, 2.298, 15.459], [6.001, 7.704, 23.199], [0.029, 6.787, 18.184], [6.001, 0.704, 23.198], [4.789, 5.774, 19.295], [7.114, 5.954, 22.913], [9.883, 7.709, 24.67], [6.099, 7.659, 21.055], [3.337, 2.453, 24.301], [4.587, 2.46, 22.716], [4.632, 4.208, 24.672], [4.633, 0.706, 24.671], [4.585, 5.963, 22.715], [3.081, 3.599, 20.552], [0.892, 3.915, 16.194], [4.86, 6.459, 16.709], [3.724, 1.188, 16.738], [6.763, 7.729, 16.757], [1.711, 1.632, 15.068], [2.767, 0.664, 15.552], [3.47, 8.382, 17.692], [8.959, 5.251, 17.84], [5.015, 10.452, 18.852], [2.987, 4.437, 17.47], [9.953, 1.599, 19.155], [6.973, 2.888, 14.245], [2.064, 10.058, 16.379], [8.333, 3.518, 19.3], [8.947, 3.131, 14.322], [1.611, 3.798, 17.533], [2.382, 7.034, 16.03], [4.514, 8.261, 15.284], [5.678, 9.898, 14.61], [5.989, 3.321, 16.226], [10.21, 8.592, 15.817], [9.164, 2.972, 17.126], [8.762, 2.306, 18.527], [3.768, 7.541, 16.412], [3.704, 0.237, 14.451]]}, "run_times": ["melt and quench of 2 cells with the learned potential PET-MAD, 64 runs (170 atoms): 2,089 to 5,265 s each on 4 vCPUs (AMD EPYC, Intel Xeon).", "r²SCAN relaxation, 128 runs (170 atoms): 126 to 1,198 s each on 16 vCPUs (AMD EPYC, Intel Xeon).", "HSE06 single point, 4 runs (170 atoms): 763 to 935 s each on 16 vCPUs (Intel Xeon)."]}